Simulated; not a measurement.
{"formula": "NaAgSrI4", "space_group": "Imma", "property": "orbital make-up of the electronic states", "method": {"name": "r²SCAN+rVV10, with Löwdin's projections of the states", "program": "our DFT code", "known_error": "In our tests on 61 crystals, our DFT code and VASP agreed within 0.05 eV on a centre and 1 point on a share nine times in ten, but another choice of orbitals often changes a share by 10 to 60% of itself, and typically moves a centre by 0.1 eV, or by 0.3 for an early metal's d and 0.7 for a metal's p."}, "notes": ["Our DFT code projects the states on free atoms' orbitals, made orthogonal by Löwdin's method, and our own script averages over energy, so counts and shares are approximate.", "A shell's centre is the mean energy of the middle 80% of its filled states, over all its element's atoms, and its marks are the means around their 10% and 90% points. Its count includes its share of the bonds, so a formally empty shell has one too.", "Energies are from the valence-band top, and states are counted down to −12 eV, or −17 for I 5p. A shell may have gaps between its marks, so its centre is a mean and needn't be a level. Weight in a distant band can pull a mark far out, and the centre too.", "The shares of the highest filled and the lowest empty state are means over any states that are degenerate with them. Those within 0.3 eV can differ, since a flatter band nearby can outweigh that state.", "The empty d shell of Sr is projected on for the shares, and not for the counts.", "The d shell of Sr is wide enough to take in part of the neighbours' states, so its weight in the filled states can be too high.", "These states are calculated without spin–orbit coupling, which would split I 5p.", "The remaining notes are on the crystal's structure and ground state.", "r²SCAN+rVV10 puts Cu's and Ag's filled d levels too high, so such a compound's gap is typically 1 to 2 eV too narrow, and can close.", "With spin–orbit coupling a gap in r²SCAN+rVV10 is usually too narrow, so it needn't be nearer the real one than the gap without."], "caution": "Some of these results are doubtful; see the notes after them.", "structure": {"cell": {"a": 9.01, "b": 9.415, "c": 12.812}, "sites": [["Na", "4c", 0.25, 0.25, 0.25], ["Ag", "4e", 0, 0.25, 0.6465], ["Sr", "4a", 0, 0, 0], ["I", "8h", 0, 0.0139, 0.2531], ["I", "8i", 0.2476, 0.25, 0.5006]], "relaxed_in": "r²SCAN+rVV10", "starting_structure": "a calculated one from the Alexandria database"}, "values": {"filled_shells": {"Ag 4d": {"electrons_per_atom": 10.0, "centre_eV": -2.33, "lower_mark_eV": -3.1, "upper_mark_eV": -0.6}, "I 5p": {"electrons_per_atom": 5.7, "centre_eV": -1.44, "lower_mark_eV": -2.9, "upper_mark_eV": -0.4}}, "shares_within_0.3_eV_of_the_valence_band_top_percent": {"I 5p": 78, "Ag 4d": 19, "Sr 4d": 1, "the rest": 2}, "shares_within_0.3_eV_of_the_conduction_band_bottom_percent": {"Sr 4d": 26, "I 5p": 4, "the rest": 69}, "shares_of_the_highest_filled_state_percent": {"I 5p": 80, "Ag 4d": 18, "the rest": 1}, "shares_of_the_lowest_empty_state_percent": {"Sr 4d": 25, "I 5p": 1, "the rest": 74}}, "ground_state": {"method": "r²SCAN+rVV10", "program": "our DFT code", "energy_above_hull_meV_per_atom": 31, "magnetic_order": "none"}, "notes_on_the_results": {"notes": ["The rest of the states lies in shells that aren't named, such as most elements' outer s, or in no orbital, as between the atoms. At the conduction-band bottom it is so large that the named shells are a poor description. Most metals' empty p shells aren't projected on, so their neighbours' counts and shares take in part of that weight."]}, "run_times": {"this_property": ["Our DFT code, r²SCAN+rVV10 single point with density of states, 2 runs (14 atoms, 4×4×4 k-mesh, 8×8×8 k-mesh for the density of states): 65 s to 1.7 min each on 16 vCPUs (Intel Xeon).", "Of these, the runs added for the analysis of the shells (methods run: r²SCAN+rVV10) used 27 vCPU-minutes.", "Of these, the runs added for the analysis of the band edges (methods run: r²SCAN+rVV10) used 17 vCPU-minutes.", "A calculation may also rest on runs that weren't added for it."]}}